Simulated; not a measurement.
{"formula": "Ag4SiO4", "space_group": "P4_2/n", "property": "self-trapping of a carrier as a small polaron", "of": {"carrier": "hole"}, "method": {"name": "r²SCAN supercell at one k-point, searched from several distortions in PBEsol, with the carrier's self-interaction avoided by taking its energy from an orbital of the distorted, neutral cell and its forces from a run with a twentieth of it", "program": "VASP 6.6.1, with our DFT code for the permittivities", "known_error": "In 34 cases in oxides and halides, of which only three were free holes, it agreed with measurement on whether a carrier traps itself."}, "notes": ["A starting distortion around a single atom was calculated for Ag and O, and for no other element.", "The remaining notes are on the crystal's structure and ground state.", "r²SCAN puts Cu's and Ag's filled d levels too high, so such a compound's gap is typically 0.8 to 1.5 eV too narrow, and can close."], "values": {"trapping_energy_eV": 0.0}, "structure": {"origin_choice": 2, "cell": {"a": 7.415, "c": 4.758}, "sites": [["Ag", "8g", 0.0733, 0.6389, 0.208], ["Si", "2a", 0.25, 0.25, 0.25], ["O", "8g", 0.0794, 0.1871, 0.0549]], "relaxed_in": "r²SCAN", "starting_structure": "a measured one from the Crystallography Open Database"}, "ground_state": {"method": "r²SCAN", "program": "our DFT code", "energy_above_hull_meV_per_atom": 0, "magnetic_order": "none"}, "notes_on_the_results": {"notes": ["The supercell has 72 atoms, and its images lie 10.5 Å apart. In that cell, at one mean-value k-point, away from Γ, VASP relaxed five starting distortions with PBEsol, in which none bound the hole, and then the likeliest of them with r²SCAN. In r²SCAN, at that k-point, the undistorted cell's highest filled orbital is 63% on Ag and 37% on O, counting only what lies within spheres about the atoms.", "No self-trapped hole was found. From the likeliest starting structure it spread too far to count as localised in both functionals, even when the forces that it exerts on the atoms were artificially increased. So the trapping energy is given as 0. A large polaron, wider than the cell, isn't ruled out."]}, "run_times": {"this_property": ["Our DFT code, r²SCAN single point (18 atoms, 45 k-points): 9 s on 4 vCPUs (AMD EPYC).", "Our DFT code, r²SCAN DFPT Γ-point phonons, permittivity and Born charges with their ground state (18 atoms, 90 k-points, further k-points of its own for the field's response): 4.6 min on 4 vCPUs (Intel Xeon 6975P-C).", "pydefect, finite-size charge corrections: 3 s on 4 vCPUs (AMD EPYC)."]}}